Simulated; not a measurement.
{"formula": "SrNi2Ge", "space_group": "P6_3/mmc", "property": "plasma frequency and Fermi velocity", "method": {"name": "r²SCAN", "program": "The DFT code and BoltzTraP2 26.3.1", "known_error": "In our tests on 28 metals, its plasma frequencies missed the measured ones by 13% in the median and were mostly too high, most of all in the magnets Fe and FeSn, at 1.7 and 2.6 times the measured."}, "notes": ["BoltzTraP2 interpolated the bands from 1840 irreducible k-points. The sums over the Fermi surface are at 300 K, without spin–orbit coupling. The plasma frequency is Drude's, unscreened. All electrons are taken to have one mean free path λ, which isn't calculated. Correlations that make electrons heavier are left out."], "caution": "Some of these results are doubtful; see the notes after them.", "structure": {"cell": {"a": 4.092, "c": 10.502}, "sites": [["Sr", "2c", "1/3", "2/3", 0.25], ["Ni", "4f", "1/3", "2/3", 0.5329], ["Ge", "2a", 0, 0, 0]], "relaxed_in": "r²SCAN", "starting_structure": "a calculated one from the Materials Project"}, "values": {"plasma_frequency_eV": 5.29, "rms_fermi_velocity_1e5_m_per_s": 6.09, "resistivity_times_mean_free_path_1e-16_ohm_m2": 11.0, "lowest_plasma_frequency_eV": 1.66, "highest_plasma_frequency_eV": 6.37, "resistivity_times_mean_free_path_along_best_axis_1e-16_ohm_m2": 7.69, "resistivity_times_mean_free_path_along_worst_axis_1e-16_ohm_m2": 88.1}, "ground_state": {"method": "r²SCAN", "program": "dft", "energy_above_hull_meV_per_atom": 2, "magnetic_order": "none"}, "notes_on_the_results": {"notes": ["The plasma frequency is 6.37 eV in the ab plane and 1.66 along c, with a root mean square of 5.29.", "The resistivity times λ is 7.69 × 10⁻¹⁶ Ω m² in the ab plane and 88.1 along c, with a harmonic mean of 11.0.", "These figures aren't quite converged: between the two densest k-meshes that were used, the lowest, the middle and the highest plasma frequency differ by 0.11, 0.04 and 0.04 eV, and their root mean square by 1%."]}, "run_times": {"this_property": ["r²SCAN single point with band energies, 2 runs (8 atoms, 400 k-points): 19 s (bands at 48 k-points) and 30 s (bands at 120 k-points) on 4 vCPUs (AMD EPYC).", "r²SCAN single point with band energies, 8 runs (8 atoms, 400 k-points): from 9 s (bands at 320 k-points) to 50 s (bands at 920 k-points) on 16 vCPUs, summing to 3.6 min.", "BoltzTraP2, band interpolation and Boltzmann transport, 5 runs (8 atoms, 4 bands): from 6 s (120 irreducible k-points) to 35 s (1,840 irreducible k-points) on 4 vCPUs (AMD EPYC), summing to 68 s.", "Together these used 66 vCPU-minutes."]}}